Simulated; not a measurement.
{"formula": "K4La3NpS8", "space_group": "R-3m", "property": "refractive index and optical absorption", "method": {"name": "r²SCAN+rVV10 by independent particles, moved to HSE06's gap, without excitons, local fields, phonons or spin–orbit coupling", "program": "dft", "known_error": "We have no test on magnets, and in our tests on 54 other crystals with direct gaps over 1.2 eV, it missed the refractive index measured below the gap by 3% on average."}, "notes": ["Spin–orbit coupling, which is left out, splits a partly filled f shell, and may change the gap and this spectrum markedly.", "The onsets share the error of HSE06's gap. We have no test on such magnets, and in our tests on four magnetic dioxides of actinides HSE06 missed the measured gap by 0.3 eV on average.", "The remaining notes are on the crystal's structure and ground state.", "A partly filled 5f shell has several states in r²SCAN, and a calculation can end in one that is up to 0.1 eV per atom above the lowest, with another gap and another ranking of the magnetic orders.", "The ground state's moments on neptunium are the spins alone, without the orbital moments that spin–orbit coupling brings. The real moments on neptunium, and their order, may be quite different, or they may vanish.", "r²SCAN puts the filled 5f levels of neptunium too high and the empty ones too low, so the real gap may be much wider than r²SCAN's.", "With spin–orbit coupling a gap in r²SCAN+rVV10 is usually too narrow, so it needn't be nearer the real one than the gap without.", "r²SCAN+rVV10 can choose the wrong magnetic order, or give one to a crystal that really has none."], "caution": "Some of these results are doubtful; see the notes after them.", "structure": {"cell": {"a": 8.486, "c": 21.755}, "sites": [["K", "3a", 0, 0, 0], ["K", "9e", 0.5, 0, 0], ["La", "9d", 0.5, 0, 0.5], ["Np", "3b", 0, 0, 0.5], ["S", "6c", 0, 0, 0.2378], ["S", "18h", 0.1639, 0.8361, 0.57]], "relaxed_in": "r²SCAN+rVV10", "starting_structure": "a calculated one from the Alexandria database"}, "values": {"refractive_index_at_long_wavelengths": 2.16, "electronic_permittivity": 4.69, "refractive_index_at_589_nm": 2.38, "refractive_index_at_589_nm_by_polarisation": {"across c": 2.5, "along c": 2.12}, "birefringence_at_long_wavelengths": 0.179, "birefringence_at_589_nm": 0.377, "abbe_number": null, "onset_of_direct_absorption_at_1_per_μm_eV": 2.12, "onset_above_band_gap_eV": 0.08, "onset_of_direct_absorption_at_10_per_μm_eV": 4.25, "direct_absorption_at_589_nm_per_μm": 0.78, "efficiency_of_an_ideal_solar_cell_0.5_μm_thick_by_direct_absorption_percent": 19.3}, "ground_state": {"method": "r²SCAN+rVV10", "program": "dft", "energy_above_hull_meV_per_atom": 0, "magnetic_order": "ferromagnetic", "kind_of_order_is_decided_in_this_method": false}, "notes_on_the_results": {"notes": ["Every transition is moved up by 0.91 eV, which makes the least direct gap 2.04 eV, as in HSE06. That is also its band gap. The calculated cell is nearly 4 copies of a smaller one, whose bands it folds together, so the least direct gap here may be an indirect gap of that smaller cell.", "The transition across r²SCAN+rVV10's least direct gap, at Γ in this cell's folded zone, is weak: its Kane energy 2|p|²/m is 0.37 eV, as a mean over polarisations (0.56 across c and 0.00 along c). That is summed over the 2 transitions within about 0.03 eV of the lowest. The first transition at that point whose mean Kane energy is 1 eV or more lies 1.33 eV higher.", "Some polarisation reaches 1 per μm at 2.10 eV, and at 2.88 eV all of them do, a spread of 0.78 eV. By axis, it is first reached at 2.10 eV across c and 2.88 eV along c.", "Up to 9 eV, the mean ε₂, smoothed by 0.1 eV, has peaks of 1.2 at 2.8 eV, 0.68 at 3.8 eV, 5.7 at 5.7 eV and 7.0 at 7.8 eV.", "Light of 589 nm lies above the direct gap, so the index there is the real part of a complex one, which we haven't tested and which can change fast with the wavelength. The mean index rises by 0.0859 from 656 to 486 nm, for an Abbe number of 16.1, which doesn't count, since the crystal absorbs at or near those wavelengths.", "Sunlight (AM1.5G) offers 13.7 mA/cm² above the band gap of 2.04 eV, of which a film 500 nm thick on a mirror, with no reflection at its front, absorbs 12.1. With only the radiative loss of a perfect absorber with that gap, a film's efficiency would be 19.3%.", "In a magnet one shift for all transitions is crude, and those within an ion's own shell, which colour many such crystals, are missing. With Np, spin–orbit coupling could lower the edge by anything from almost nothing to about 1.2 eV, and no value from this spectrum is corrected for that. If p, d or f levels of Np form a band edge, spin–orbit coupling mixes them, which can brighten a weak or forbidden transition, though not one that parity forbids, and can shrink the spread between polarisations. r²SCAN+rVV10 misplaces the f levels of La and Np, so the transitions from or to them are unreliable.", "The remaining notes are on the crystal's structure and ground state.", "The magnetic order is undecided, since the lowest states are too close to rank with confidence.", "The gap depends on the order: in r²SCAN+rVV10 and on the same k-points, another state, with opposed spins and no net moment, has a gap that is 0.08 eV wider."]}, "run_times": {"this_property": ["HSE06 single point with band energies, 2 runs (16 atoms, 16 k-points, bands at 2 k-points, spin-polarised): 2.0 to 3.2 min each on 16 vCPUs.", "PBEsol+U single point, 2 runs (16 atoms, 9 k-points, spin-polarised): 12 s to 1.9 min each on 4 vCPUs (Intel Xeon).", "PBEsol+U search for the lowest filling of the orbitals (16 atoms, 9 k-points, spin-polarised, light settings): 27 s on 4 vCPUs (Intel Xeon).", "r²SCAN+rVV10 single point with independent-particle optics, 2 runs (16 atoms, 98 k-points, spin-polarised): 31 s (1 k-point for the optics, 73 empty bands) and 10 min (129 empty bands, k·p interpolation between the k-points) on 16 vCPUs.", "Together these used 4.5 vCPU-hours."]}}